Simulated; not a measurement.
{"formula": "SrSc2S4", "space_group": "Pnma", "property": "point defect", "of": {"defect": "N on S's site", "site": ["S", "4c", 0.0863, 0.25, 0.5747]}, "method": {"name": "HSE06 supercell at one k-point, with the atoms held where r²SCAN left them after a search in PBEsol, and corrected for its size", "program": "VASP 6.6.1, with our DFT code for the band gap and the permittivities, and pydefect 0.10.1 for the correction", "known_error": "Only two deep acceptors' levels were checked, which were 0.06 and 0.13 eV deeper than measured."}, "notes": ["Only the nearest neighbours are listed, so longer bonds may be left out.", "The remaining notes are on the crystal's structure and ground state.", "The gap in r²SCAN is typically 20 to 30% too narrow, by our tests."], "values": {"host_band_gap_eV": 2.33, "stable_charges": [2, 1, -1], "transition_levels": [{"charges": "+2/+1", "above_valence_band_eV": 0.4, "below_conduction_band_eV": 1.93}, {"charges": "+1/-1", "above_valence_band_eV": 0.48, "below_conduction_band_eV": 1.85}]}, "structure": {"cell": {"a": 11.692, "b": 3.793, "c": 13.707}, "sites": [["Sr", "4c", 0.2392, 0.25, 0.1661], ["Sc", "4c", 0.0598, 0.25, 0.3903], ["Sc", "4c", 0.0811, 0.25, 0.9014], ["S", "4c", 0.0863, 0.25, 0.5747], ["S", "4c", 0.2964, 0.25, 0.8398], ["S", "4c", 0.3777, 0.25, 0.5269], ["S", "4c", 0.4721, 0.25, 0.2844]], "relaxed_in": "r²SCAN", "starting_structure": "a measured one from the Crystallography Open Database"}, "ground_state": {"method": "r²SCAN", "program": "our DFT code", "energy_above_hull_meV_per_atom": 0, "magnetic_order": "none"}, "notes_on_the_results": {"notes": ["Charges from +3 to −1 were calculated, in a supercell of 84 atoms whose images lie 11.4 Å apart. There, at one mean-value k-point, away from Γ, VASP relaxed 18 defect structures with PBEsol, and then, with r²SCAN, the best at each charge that the defect held. A relaxation stops, often at its first step in the second functional, once it is predicted to gain under 4 meV more in the first or 8 meV in the second, and that gain is counted. One that runs out of steps may have up to 50 meV left. The size correction (after Kumagai and Oba) uses a static permittivity of 15.1 to 18.8 by axis. Of three sites it is on the one that is lowest at a charge of −1, by 0.19 and 0.57 eV in PBEsol. Its other charges were started only there, and on another site its levels may differ. Of the four sites that S has, only three were calculated.", "VASP then ran HSE06 on four of the defect's structures and on the perfect cell, with the atoms held. Those are the states that were stable in r²SCAN or might become so, and the hybrid hasn't tested any other charge. The valence-band top is the perfect cell's highest level, moved by r²SCAN's step from its k-point to the true top, and the gap of 2.3 eV is HSE06's by our DFT code.", "As the Fermi level rises through the gap, the defect's charge goes from +2 to +1, then −1. (+2/+1) lies 0.40 eV above the valence-band top and 1.93 eV below the conduction-band bottom. (+1/−1) lies 0.48 eV above the valence-band top and 1.85 eV below the conduction-band bottom. It takes more than one electron at once (negative U), and there the charge 0 lies 0.37 eV higher.", "Counting from the valence-band top, the study from r²SCAN's energies, in the same gap, has (+2/−1) at 0.37 eV.", "At a charge of −1, it has 3 Sc at 2.06 Å, where S had 3 Sc at 2.55 to 2.60 Å and 2 Sr at 3.05 Å (of which 2 Sr are now 3.36 Å away), and lies 0.4 Å off the site. At a charge of +1, it has 1 S at 1.80 Å and 3 Sc at 2.10 to 2.76 Å, where S had 3 Sc at 2.55 to 2.60 Å and 2 Sr at 3.05 Å (of which 2 Sr are now 3.78 to 4.41 Å away), and lies 1.3 Å off the site. At a charge of +2, with one unpaired electron and 67% of the atoms' spin on one N, it has 1 S at 1.69 Å and 2 Sc at 2.14 Å, where S had 3 Sc at 2.55 to 2.60 Å and 2 Sr at 3.05 Å (of which 2 Sr are now 3.89 to 4.69 Å away and 1 Sc is now 3.41 Å away), and lies 1.5 Å off the site."]}, "run_times": {"this_property": ["Our DFT code, r²SCAN single point (28 atoms, 20 k-points): 49 s on 4 vCPUs (Intel Xeon Platinum 8259CL).", "Our DFT code, HSE06 single point with band energies (28 atoms, 24 k-points, bands at 2 k-points): 4.1 min on 32 vCPUs (AMD EPYC).", "Our DFT code, r²SCAN single point with band energies (28 atoms, 48 k-points, bands at 4 k-points): 11 s on 16 vCPUs (AMD EPYC).", "Our DFT code, r²SCAN DFPT Γ-point phonons, permittivity and Born charges with their ground state (28 atoms, 24 k-points, further k-points of its own for the field's response): 2.6 min on 16 vCPUs (AMD EPYC).", "pydefect, finite-size charge corrections, 30 runs: 2 to 4 s each on 4 vCPUs (AMD EPYC), summing to 78 s.", "Its runs, timed or not, include those on the perfect crystal, and the semilocal search for the defect's structures."]}}